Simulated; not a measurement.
{"formula": "CsTlHgCl4", "space_group": "P2_1/m", "property": "relaxed structure and formation energy", "method": {"name": "r²SCAN+rVV10", "program": "our DFT code"}, "notes": ["The values with spin–orbit coupling rest on a further run, with no atom moved. All the others leave it out. In our tests on six compounds, our DFT code and VASP differed by 0.01 eV per atom on average in the coupling's effect on the formation energy.", "The hull is built from a list of measured and predicted phases of these elements, in the same method. Most of those were relaxed by a learned potential and then loosely by DFT, which in a few left the potential's cell as it was.", "Without spin–orbit coupling, which lowers free atoms of Tl, Pb, Bi and Po, the cohesive energy is too high.", "A label such as Cl1 counts that element's sites, in the structure's order.", "The formation energy is relative to bcc Cs, hcp Tl, solid Hg and Cl₂ molecules.", "Our list of phases has no other structure of this formula, so none was compared.", "Without spin–orbit coupling, the gap in r²SCAN+rVV10 of a halide of Tl or Pb is typically about 10% too narrow."], "caution": "Some of these results are doubtful; see the notes after them.", "values": {"formation_energy_eV_per_atom": -1.384, "energy_above_hull_meV_per_atom": 36, "cohesive_energy_eV_per_atom": 2.69, "band_gap_eV": 3.11, "gap_is_direct": false, "least_direct_gap_eV": 3.24, "density_g_per_cm3": 5.2, "volume_Å3_per_atom": 30.99, "magnetic_order": "none", "formation_energy_with_spin_orbit_eV_per_atom": -1.359, "band_gap_with_spin_orbit_eV": 3.11, "least_direct_gap_with_spin_orbit_eV": 3.2, "dimensions_of_bonding": 3, "is_polar": false, "nearest_neighbours_Å": {"Hg–Cl": 2.42, "Tl–Cl": 3.04, "Cs–Cl": 3.4}, "neighbours": {"Cs": "11 Cl at 3.40 to 3.94 Å", "Tl": "6 Cl at 3.04 to 3.44 Å and 1 Hg at 3.54 Å [3 more Cl at 3.91 to 3.92 Å]", "Hg": "4 Cl (1 at 2.42, 1 at 2.47 and 2 at 2.57 Å) and 1 Tl at 3.54 Å [HgCl₄, with angles of 97, 101, 104 and 141°]", "Cl1": "1 Hg at 2.42 Å and 4 Cs (1 at 3.57, 2 at 3.66 and 1 at 3.67 Å)", "Cl2": "1 Hg at 2.47 Å, 2 Tl at 3.19 and 3.21 Å and 1 Cs at 3.40 Å", "Cl3": "1 Hg at 2.57 Å, 2 Tl at 3.04 and 3.44 Å and 3 Cs (1 at 3.64, 1 at 3.85 and 1 at 3.94 Å)"}, "shortest_distances_of_other_pairs_Å": {"Cs–Hg": 3.98}, "lowest_mixture_of_other_formulas": [{"formula": "CsHgCl3", "space_group": "P3_2", "share_of_atoms": 0.714, "formation_energy_eV_per_atom": -1.502, "structure_is_from": "the Materials Project"}, {"formula": "TlCl", "space_group": "Pm-3m", "share_of_atoms": 0.286, "formation_energy_eV_per_atom": -1.214, "structure_is_from": "the Materials Project"}], "energy_above_that_mixture_meV_per_atom": 36}, "structure": {"cell": {"a": 6.262, "b": 7.294, "c": 10.547, "beta": 115.77}, "sites": [["Cs", "2e", 0.1872, 0.25, 0.4198], ["Tl", "2e", 0.35, 0.25, 0.9926], ["Hg", "2e", 0.724, 0.25, 0.8027], ["Cl", "2e", 0.8364, 0.25, 0.6105], ["Cl", "2e", 0.9023, 0.25, 0.0625], ["Cl", "4f", 0.5757, 0.0145, 0.2558]], "relaxed_in": "r²SCAN+rVV10", "before_relaxation": {"source": "a calculated one from the Alexandria database", "space_group": "P2_1/m", "cell": {"a": 7.705, "b": 7.534, "c": 9.492, "beta": 108.08}, "sites": [["Cs", "2e", 0.241, 0.25, 0.4445], ["Tl", "2e", 0.2911, 0.25, 0.9536], ["Hg", "2e", 0.7473, 0.25, 0.8219], ["Cl", "2e", 0.9206, 0.25, 0.6357], ["Cl", "2e", 0.9523, 0.25, 0.0842], ["Cl", "4f", 0.4869, 0.004, 0.2346]]}}, "notes_on_the_results": {"notes": ["DFT reaches this structure both by itself and after a learned potential has taken the relaxation's first steps. No distortion of lower symmetry was looked for, except any that an order of spins or orbitals brings, so the crystal may be unstable against one.", "The crystal's relaxation moved far from the starting structure.", "Through its 6 Cl, Tl shares a face with 1 Hg, edges with 2 Tl, and corners with 2 Tl (Tl–Cl–Tl 156°) and 3 Hg. Through its 4 Cl, Hg shares a face with 1 Tl, and corners with 3 Tl. That count leaves out Cs.", "No moments survive from a start with parallel spins.", "The band gap is indirect, from a point near k = (0.5, 0.24, −0.01) to Γ. The least direct gap lies at the zone-boundary point k = (0.5, 0, 0). Here k is in the reciprocal axes of the conventional cell."], "on_the_method": {"known_error": "On compounds with a large volume per atom in our tests, it missed measured formation enthalpies by 0.06 eV per atom and volumes by 1.7% on average. Its competing phases and elements may have used any of our builds. Put on one zero, their energies agreed within 0.13 meV per atom in nine of ten, but about one magnetic run in fifty ended in another state."}}, "run_times": {"relaxation_and_ground_state": ["The learned potential PET-MAD, first guess at the structure, which DFT may not use (14 atoms): 12 s on 4 vCPUs (AMD EPYC).", "Our DFT code, r²SCAN+rVV10 single point, 2 runs (14 atoms): 9 s (18 k-points) and 20 s (24 k-points, spin-polarised) on 4 vCPUs (Intel Xeon).", "Our DFT code, r²SCAN+rVV10 single point (14 atoms, 3×3×3 k-mesh, spin-polarised): 7 s on 16 vCPUs (Intel Xeon).", "Our DFT code, r²SCAN+rVV10 relaxation, 5 runs (14 atoms): from 5 s (18 k-points, 2 steps) to 25 s (24 k-points, 14 steps) on 16 vCPUs (Intel Xeon), summing to 66 s.", "Our DFT code, r²SCAN+rVV10 single point with band energies, 2 runs (14 atoms, 24 k-points): 10 s (bands at 43 k-points) and 18 s (bands at 81 k-points) on 16 vCPUs (Intel Xeon).", "Our DFT code, r²SCAN+rVV10 single point with band energies (14 atoms, 24 k-points, bands at 15 k-points): 25 s on 4 vCPUs (Intel Xeon).", "Our DFT code, r²SCAN+rVV10+SOC single point with band energies (14 atoms, 18 k-points, bands at 14 k-points): 21 s on 16 vCPUs (Intel Xeon).", "Together these used 37 vCPU-minutes."]}}